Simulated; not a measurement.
{"formula": "WMo3", "space_group": "Immm", "property": "surface energy and work function", "of": {"face": "(1 0 1)", "terminations": ["W, with Mo at 0.74 Å beneath it as cut", "Mo, with Mo at 0.74 Å and Mo at 1.49 Å beneath it as cut"]}, "method": {"name": "r²SCAN on a slab", "program": "dft", "known_error": "In our r²SCAN tests, work functions were 0.2 eV too low on average and up to 0.7 (37 faces of 16 crystals), and five elements' mean surface energies within 21% of measurement; compounds' are untested."}, "notes": ["The surface stress is rough: in our test on one face of a metal, it went from 0.8 to 1.9 N/m with the mesh and the thickness.", "The cut breaks 33.1 Mo–Mo (2.73 to 3.16 Å), 28.4 W–Mo (2.73 to 3.16 Å) and 4.7 W–W (3.16 Å) bonds per nm², for the two new faces together.", "The slab's two sides differ, so its energy and stress are their means, and any pair of numbers is in the order of the terminations.", "The slab is bare and stoichiometric. A learned potential (PET-OMat) chose its cut and starting positions, from which r²SCAN relaxed it, with its middle held. A reconstruction may have been missed, and no other thickness was tried.", "The values leave out spin–orbit coupling."], "structure": {"cell": {"a": 3.155, "b": 4.463, "c": 8.927}, "sites": [["W", "2a", 0, 0, 0], ["Mo", "2c", 0.5, 0.5, 0], ["Mo", "4j", 0.5, 0, 0.25]], "relaxed_in": "r²SCAN", "starting_structure": "a calculated one from the Alexandria database", "slab": {"atoms": 20, "thickness_A": 14.9, "surface_cell": {"a": 4.46, "b": 5.23, "gamma": 115.2}}}, "values": {"mean_surface_energy_J_per_m2": 3.54, "work_function_eV": [3.94, 3.78], "mean_tensile_surface_stress_averaged_over_directions_N_per_m": 3.2, "outer_atoms_move_out_from_slab_middle_A": [{"W": -0.23}, {"Mo": -0.2}]}, "ground_state": {"method": "r²SCAN", "program": "dft", "energy_above_hull_meV_per_atom": 2, "magnetic_order": "none"}, "notes_on_the_results": {"notes": ["Another cut of this face gives 3.5 J/m², as the mean of its two sides."]}, "run_times": {"this_property": ["The learned potential PET-OMat, first guess at the structure, which DFT may not use (4 atoms): 11 s on 4 vCPUs (AMD EPYC).", "The learned potential PET-OMat, screening and relaxations of candidate slabs, 4 runs (at most 112 atoms): from 24 s (1 face) to 98 s (13 faces) on 16 vCPUs (AMD EPYC), summing to 3.0 min.", "r²SCAN relaxation in a fixed cell, 5 runs (cell with vacuum): from 17 s (12 atoms, 108 k-points, 5 steps) to 70 s (32 atoms, 42 k-points, 6 steps) on 16 vCPUs (AMD EPYC), summing to 3.6 min.", "r²SCAN single point, 6 runs: from 23 s (12 atoms, 234 k-points, cell with vacuum) to 60 s (32 atoms, 99 k-points, cell with vacuum) on 16 vCPUs (AMD EPYC), summing to 3.8 min.", "r²SCAN single point, 3 runs (4 atoms): from 42 s (3,718 k-points) to 65 s (3,510 k-points) on 4 vCPUs, summing to 2.8 min.", "Together these used 3.0 vCPU-hours.", "These runs were for 5 cuts of its faces together."]}}